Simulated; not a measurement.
{"formula": "GaTi2V2S8", "space_group": "Imm2", "property": "relaxed structure and formation energy", "method": {"name": "r²SCAN", "program": "dft", "known_error": "On magnetic metals in our tests, it missed measured formation enthalpies by 0.08 eV per atom and volumes by 2% on average. Its competing phases and elements may have used any of our builds. Put on one zero, their energies agreed within 0.13 meV per atom in nine of ten, but about one magnetic run in fifty ended in another state."}, "notes": ["A learned potential took the relaxation's first steps, and DFT finished it. No distortion of lower symmetry was looked for, except any that an order of spins or orbitals brings, so the crystal may be unstable against one.", "The hull is built from a list of measured and predicted phases of these elements, in the same method. Most of those were relaxed by a learned potential and then loosely by DFT, which in a few left the potential's cell as it was.", "In our tests the cohesive energies of 22 transition metals missed by 0.4 eV per atom on average, and a compound carries its elements' errors in proportion.", "A label such as S1 counts that element's sites, in the structure's order.", "Our list of phases has no other structure of this formula, so none was compared.", "The relaxed crystal is itself among the listed phases, one from the Materials Project.", "r²SCAN can give a metal moments that are too large, or that the real one lacks, and can choose the wrong order."], "caution": "Some of these results are doubtful; see the notes after them.", "values": {"formation_energy_eV_per_atom": -1.333, "energy_above_hull_meV_per_atom": 0, "cohesive_energy_eV_per_atom": 4.81, "band_gap_eV": 0.0, "states_at_fermi_level_per_eV_per_atom": 0.05, "unenhanced_sommerfeld_coefficient_mJ_per_K2_per_mol_of_atoms": 0.13, "density_g_per_cm3": 3.56, "volume_Å3_per_atom": 18.8, "magnetic_order": "antiferromagnetic", "kind_of_order_is_decided_in_this_method": true, "net_moment_μB_per_formula_unit": 0.0, "dimensions_of_bonding": 3, "is_polar": true, "nearest_neighbours_Å": {"Ga–S": 2.3, "Ti–S": 2.31, "V–S": 2.36}, "neighbours": {"Ga": "4 S at 2.30 Å [GaS₄ tetrahedron, angles 104 to 114°]", "Ti": "6 S at 2.31 to 2.61 Å and 2 V at 3.12 Å [TiS₆ octahedron, uneven bonds, angles 78 to 98°]", "V": "6 S at 2.36 to 2.53 Å, 1 V at 3.05 Å and 2 Ti at 3.12 Å [VS₆ octahedron, angles 78 to 99°]", "S1": "2 Ti at 2.35 Å and 1 V at 2.39 Å", "S2": "1 Ga at 2.30 Å, 1 V at 2.52 Å and 2 Ti at 2.56 Å", "S3": "1 Ti at 2.31 Å and 2 V at 2.36 Å", "S4": "1 Ga at 2.30 Å, 2 V at 2.53 Å and 1 Ti at 2.61 Å"}, "shortest_distances_of_other_pairs_Å": {"Ti–Ti": 3.21}, "lowest_mixture_of_other_formulas": [{"formula": "TiS2", "space_group": "P-3m1", "share_of_atoms": 0.346, "formation_energy_eV_per_atom": -1.498, "structure_is_from": "the Materials Project"}, {"formula": "V3S4", "space_group": "C2/m", "share_of_atoms": 0.337, "formation_energy_eV_per_atom": -1.304, "structure_is_from": "the Materials Project"}, {"formula": "Ga2S3", "space_group": "Cc", "share_of_atoms": 0.192, "formation_energy_eV_per_atom": -0.813, "structure_is_from": "the Materials Project"}, {"formula": "Ti4VS8", "space_group": "C2/m", "share_of_atoms": 0.125, "formation_energy_eV_per_atom": -1.557, "structure_is_by_analogy": true}], "energy_above_that_mixture_meV_per_atom": -25}, "structure": {"cell": {"a": 6.979, "b": 7.026, "c": 9.966}, "sites": [["Ga", "2a", 0, 0, 0], ["Ti", "4d", 0, 0.2281, 0.3858], ["V", "4c", 0.2188, 0, 0.6064], ["S", "4c", 0.244, 0, 0.3669], ["S", "4c", 0.2599, 0, 0.858], ["S", "4d", 0, 0.2558, 0.6171], ["S", "4d", 0, 0.2737, 0.1262]], "relaxed_in": "r²SCAN", "before_relaxation": {"source": "a calculated one from the Materials Project", "space_group": "Imm2", "cell": {"a": 6.981, "b": 7.028, "c": 9.953}, "sites": [["Ga", "2a", 0, 0, 0], ["Ti", "4d", 0, 0.2263, 0.3894], ["V", "4c", 0.2182, 0, 0.608], ["S", "4c", 0.2488, 0, 0.3708], ["S", "4c", 0.2634, 0, 0.8596], ["S", "4d", 0, 0.2528, 0.6241], ["S", "4d", 0, 0.2749, 0.1299]]}}, "notes_on_the_results": {"notes": ["The states at the Fermi level are averaged over about 0.1 eV. Its bands overlap so little that this average may be what gives it most of them, so they and the Sommerfeld coefficient are only rough.", "Through its 4 S, Ga shares corners with 6 Ti and 6 V. Through its 6 S, Ti shares edges with 2 Ti and 4 V, and corners with 3 Ga. Through its 6 S, V shares edges with 4 Ti and 2 V, and corners with 3 Ga.", "The formation energy is relative to α-Ga, ω-Ti (lower in r²SCAN than its usual form), bcc V and orthorhombic S₈.", "Any gap is under 0.05 eV, as the valence and conduction bands touch or nearly do.", "Its bands, in r²SCAN, touch or overlap only slightly, and that functional can close a real gap."]}, "run_times": {"relaxation_and_ground_state": ["r²SCAN single point, 2 runs (13 atoms): 14 s (192 k-points, light settings) and 17 s (48 k-points, spin-polarised) on 4 vCPUs (AMD EPYC).", "r²SCAN single point, 12 runs (spin-polarised): from 9 s (13 atoms, 192 k-points, light settings) to 43 s (26 atoms, 108 k-points, light settings) on 16 vCPUs (AMD EPYC), summing to 4.5 min.", "r²SCAN relaxation (13 atoms, 192 k-points, spin-polarised, 6 steps): 24 s on 16 vCPUs (AMD EPYC).", "r²SCAN single point with band energies, 3 runs (26 atoms, 192 k-points, spin-polarised): from 34 s (bands at 15 k-points) to 93 s (bands at 114 k-points) on 16 vCPUs (AMD EPYC), summing to 2.8 min.", "Together these used 2.1 vCPU-hours."]}}